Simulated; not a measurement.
{"formula": "SnV4O12", "space_group": "C2", "property": "Seebeck coefficient against doping and temperature", "of": {"carriers": "holes"}, "method": {"name": "Boltzmann equation at a constant relaxation time, on HSE06's bands with spin–orbit coupling, as our own script fitted them to its levels and r²SCAN's", "program": "The DFT code and BoltzTraP2 26.3.1"}, "notes": ["BoltzTraP2 interpolated the bands from 69 k-points that symmetry leaves distinct, and misses further points near the edges by about 1 meV.", "Each mass is that of one parabolic band with as many holes and the same conductivity or Seebeck coefficient.", "The values without an axis are for grains of all orientations side by side. In so low a symmetry the axes are the conductivity's principal ones, which are found anew at each doping and temperature.", "While one sign of carrier conducts, the coefficient depends on how the relaxation time changes with energy, and not on its length. The second set of values has scattering in proportion to the density of states, which in doped crystals missed measurements by more, nearly always falling short, and sometimes had the wrong sign.", "Doping only moves the Fermi level in the static crystal's bands, which is crude at 10²¹ per cm³. Phonon drag and polarons are left out, and whether the crystal can be so doped or so heated isn't calculated.", "The remaining notes are on the crystal's structure and ground state.", "In our tests on thirteen oxides of pentavalent V, the gap in r²SCAN was from 13% narrower than the measured one to 30% wider, and more often wider."], "caution": "Some of these results are doubtful; see the notes after them.", "structure": {"cell": {"a": 10.219, "b": 8.897, "c": 5.867, "beta": 110}, "sites": [["Sn", "2a", 0, -0.0071, 0], ["V", "4c", 0.1966, 0.3287, 0.9781], ["V", "4c", 0.209, 0.5084, 0.4951], ["O", "4c", 0.1163, -0.0001, 0.3557], ["O", "4c", 0.1297, 0.8295, 0.9466], ["O", "4c", 0.1349, 0.4262, 0.7041], ["O", "4c", 0.1332, 0.1519, 0.9425], ["O", "4c", 0.1496, 0.4215, 0.198], ["O", "4c", 0.1667, 0.6805, 0.4633]], "relaxed_in": "r²SCAN", "starting_structure": "a calculated one from the Materials Project"}, "values": {"net_doping_per_cm3": [1e+18, 1e+19, 1e+20, 1e+21], "seebeck_coefficient_microvolt_per_K": {"300 K": [723, 524, 328, 142], "600 K": [796, 598, 400, 203], "900 K": [850, 651, 453, 258]}, "seebeck_coefficient_with_scattering_by_density_of_states_microvolt_per_K": {"300 K": [648, 450, 254, 70], "600 K": [750, 551, 353, 161], "900 K": [825, 627, 429, 240]}, "seebeck_coefficient_by_axis_microvolt_per_K": {"best conducting": {"300 K": [714, 515, 319, 130], "600 K": [778, 579, 381, 182], "900 K": [827, 629, 432, 244]}, "second": {"300 K": [734, 536, 339, 147], "600 K": [788, 589, 390, 190], "900 K": [921, 723, 524, 316]}, "third": {"300 K": [736, 538, 343, 177], "600 K": [859, 661, 463, 272], "900 K": [814, 616, 417, 216]}}, "conductivity_over_relaxation_time_1e18_per_ohm_m_s": {"300 K": [0.0029, 0.029, 0.29, 2.2], "600 K": [0.0014, 0.014, 0.14, 1.2], "900 K": [0.00096, 0.0096, 0.095, 0.88]}, "conductivity_over_relaxation_time_by_axis_1e18_per_ohm_m_s": {"best conducting": {"300 K": [0.0051, 0.051, 0.49, 3.7], "600 K": [0.0022, 0.022, 0.21, 1.8], "900 K": [0.0013, 0.013, 0.13, 1.2]}, "second": {"300 K": [0.0025, 0.025, 0.24, 2.0], "600 K": [0.0012, 0.012, 0.12, 1.0], "900 K": [0.00079, 0.0079, 0.079, 0.76]}, "third": {"300 K": [0.0013, 0.013, 0.12, 0.96], "600 K": [0.00081, 0.0081, 0.08, 0.76], "900 K": [0.00075, 0.0075, 0.074, 0.68]}}, "fermi_level_below_the_valence_band_top_eV": {"300 K": [-0.16, -0.1, -0.04, 0.03], "600 K": [-0.39, -0.28, -0.16, -0.03], "900 K": [-0.64, -0.46, -0.28, -0.1]}, "conductivity_mass_in_electron_masses": {"300 K": [9.6, 9.6, 9.9, 13], "600 K": [20, 20, 21, 23], "900 K": [29, 29, 30, 32]}, "seebeck_mass_in_electron_masses": {"300 K": [5.9, 5.9, 5.9, 5.7], "600 K": [5.2, 5.2, 5.2, 4.9], "900 K": [5.2, 5.3, 5.3, 5.2]}, "highest_power_factor_over_relaxation_time_1e10_W_per_m_K2_s": {"300 K": 4.9, "600 K": 5.0, "900 K": 5.9}, "doping_at_that_power_factor_per_cm3": {"300 K": 6e+20, "600 K": 1e+21, "900 K": 1e+21}, "seebeck_coefficient_at_that_power_factor_microvolt_per_K": {"300 K": 184, "600 K": 203, "900 K": 258}, "gap_of_these_bands_eV": 4.23}, "ground_state": {"method": "r²SCAN", "program": "dft", "energy_above_hull_meV_per_atom": 38, "magnetic_order": "none"}, "notes_on_the_results": {"notes": ["The holes are so heavy that they may hop rather than move in bands, which the calculation assumes.", "The bands are r²SCAN's, corrected by a fit to HSE06's own levels at 38 k-points. Near the edges the fit misses a point that is left out of it by about 6 meV, on average.", "The bands have a gap of 4.23 eV, against a gap of 3.05 eV in r²SCAN with spin–orbit coupling.", "Within 0.3 eV of their top, the valence bands have maxima at Γ (one valley), at the zone-boundary point k = (1, 0, −0.5) (one valley, 0.09 eV lower) and at a point near k = (0.43, 0, 0.07) (2 valleys, 0.28 eV lower). Here k is in the reciprocal axes of the conventional cell. Valleys with a barrier of under 15 meV between them count as one.", "The highest power factor is sought among the dopings of 10¹⁷ to 10²¹ per cm³ that give the coefficient the carriers' own sign, and leave the Fermi level within 0.5 eV of the gap. At 600 and 900 K it is still rising at one of those limits."], "on_the_method": {"known_error": "In our only tests with gaps over 1 eV in r²SCAN, on three oxides and TiCoSb, whose gaps reach 2.2 eV, it fell short of all 14 measured coefficients, typically by a third."}}, "run_times": {"this_property": ["r²SCAN+SOC single point with band energies, 4 runs (17 atoms, 36 k-points): from 22 s (bands at 8 k-points) to 43 s (bands at 52 k-points) on 16 vCPUs (AMD EPYC), summing to 2.1 min.", "Gaussian-process model of a hybrid's correction to the bands, 3 runs: 1 to 3 s each on 4 vCPUs (AMD EPYC), summing to 5 s.", "HSE06+SOC single point with band energies, 2 runs (17 atoms, 18 k-points, light settings): 6.9 min (bands at 12 k-points) and 8.4 min (bands at 18 k-points) on 16 vCPUs (AMD EPYC).", "BoltzTraP2, band interpolation and Boltzmann transport (17 atoms, 36 bands, 69 irreducible k-points): 11 s on 4 vCPUs (AMD EPYC).", "BoltzTraP2, band interpolation and search for valleys (17 atoms, 36 bands, 69 irreducible k-points): 3 s on 4 vCPUs (AMD EPYC).", "Together these used 4.7 vCPU-hours."]}}